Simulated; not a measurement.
{"formula": "RhTaO4", "space_group": "I4_1md", "property": "infrared spectrum", "method": {"name": "r²SCAN, from the harmonic vibrations at Γ and the Born charges", "program": "dft", "known_error": "In our tests of r²SCAN on 200 measured infrared and Raman lines of 41 crystals, half of the frequencies were within 1.6% and nine in ten within 7%, soft ones worst, but no intensity was compared with a measurement."}, "notes": ["By symmetry, the optical modes are 6B1 + 2B2, seen in Raman spectra alone; 5A1 + 9E, seen in both Raman and infrared spectra; and 2A2, seen in neither.", "Only a few kinds of bond are examined in naming a mode's motion, so it may also stretch others.", "The lines are at their harmonic, transverse frequencies. Stability away from Γ wasn't calculated. Intensities are areas, averaged over directions and for a mole of the formula as it's written. A relative one has the largest as 100, and is null where symmetry forbids the line. Brackets give the direction of the field that is absorbed. Only the main shares of the kinetic energy are given.", "The values leave out spin–orbit coupling.", "The remaining notes are on the crystal's structure and ground state.", "In our tests on compounds of Rh, Ir, Pd, Pt or Au with oxygen or a halogen, the gap in r²SCAN was typically 30 to 50% narrower than HSE06's, which may itself be too wide."], "caution": "Some of these results are doubtful; see the notes after them.", "values": {"infrared_active_lines": 14, "strongest_line_cm-1": 456, "its_intensity_km_per_mol": 1408, "total_intensity_km_per_mol": 6305, "highest_polar_longitudinal_frequency_cm-1": 819, "lines": [{"frequency_cm-1": 118, "symmetry": "E (⊥ c)", "relative_intensity": 25, "raman_active": true, "kinetic_energy": "Ta 44%, Rh 37%, O 20%"}, {"frequency_cm-1": 123, "symmetry": "B2", "relative_intensity": null, "raman_active": true, "kinetic_energy": "O 100%"}, {"frequency_cm-1": 144, "symmetry": "B1", "relative_intensity": null, "raman_active": true, "kinetic_energy": "Ta 89%"}, {"frequency_cm-1": 169, "symmetry": "E (⊥ c)", "relative_intensity": 27, "raman_active": true, "kinetic_energy": "Ta 68%, Rh 17%, O 16%"}, {"frequency_cm-1": 226, "symmetry": "A1 (∥ c)", "relative_intensity": 29, "raman_active": true, "kinetic_energy": "Ta 44%, Rh 41%, O 15%"}, {"frequency_cm-1": 233, "symmetry": "B1", "relative_intensity": null, "raman_active": true, "kinetic_energy": "Rh 80%"}, {"frequency_cm-1": 250, "symmetry": "E (⊥ c)", "relative_intensity": 17, "raman_active": true, "kinetic_energy": "O 80%, Ta 18%"}, {"frequency_cm-1": 283, "symmetry": "E (⊥ c)", "relative_intensity": 9, "raman_active": true, "kinetic_energy": "Rh 80%"}, {"frequency_cm-1": 290, "symmetry": "B2", "relative_intensity": null, "raman_active": true, "kinetic_energy": "O 100%"}, {"frequency_cm-1": 295, "symmetry": "A2", "relative_intensity": null, "raman_active": false, "kinetic_energy": "O 100%"}, {"frequency_cm-1": 344, "symmetry": "E (⊥ c)", "relative_intensity": 18, "raman_active": true, "kinetic_energy": "O 79%, Rh 19%"}, {"frequency_cm-1": 391, "symmetry": "A2", "relative_intensity": null, "raman_active": false, "kinetic_energy": "O 100%"}, {"frequency_cm-1": 456, "symmetry": "A1 (∥ c)", "relative_intensity": 100, "raman_active": true, "kinetic_energy": "O 84%", "motion": "stretches Ta–O"}, {"frequency_cm-1": 475, "symmetry": "E (⊥ c)", "relative_intensity": 8, "raman_active": true, "kinetic_energy": "O 94%", "motion": "stretches Rh–O"}, {"frequency_cm-1": 478, "symmetry": "B1", "relative_intensity": null, "raman_active": true, "kinetic_energy": "O 90%", "motion": "stretches Rh–O"}, {"frequency_cm-1": 515, "symmetry": "E (⊥ c)", "relative_intensity": 38, "raman_active": true, "kinetic_energy": "O 99%", "motion": "stretches Ta–O"}, {"frequency_cm-1": 537, "symmetry": "A1 (∥ c)", "relative_intensity": 13, "raman_active": true, "kinetic_energy": "O 84%, Rh 15%", "motion": "stretches Rh–O"}, {"frequency_cm-1": 557, "symmetry": "E (⊥ c)", "relative_intensity": 91, "raman_active": true, "kinetic_energy": "O 96%", "motion": "stretches Ta–O and Rh–O"}, {"frequency_cm-1": 572, "symmetry": "B1", "relative_intensity": null, "raman_active": true, "kinetic_energy": "O 99%", "motion": "stretches Rh–O"}, {"frequency_cm-1": 639, "symmetry": "A1 (∥ c)", "relative_intensity": 2, "raman_active": true, "kinetic_energy": "O 100%", "motion": "stretches Rh–O and Ta–O"}, {"frequency_cm-1": 702, "symmetry": "E (⊥ c)", "relative_intensity": 63, "raman_active": true, "kinetic_energy": "O 94%", "motion": "stretches Rh–O and Ta–O"}, {"frequency_cm-1": 711, "symmetry": "B1", "relative_intensity": null, "raman_active": true, "kinetic_energy": "O 96%", "motion": "stretches Ta–O"}, {"frequency_cm-1": 808, "symmetry": "A1 (∥ c)", "relative_intensity": 7, "raman_active": true, "kinetic_energy": "O 98%", "motion": "stretches Ta–O and Rh–O"}, {"frequency_cm-1": 837, "symmetry": "B1", "relative_intensity": null, "raman_active": true, "kinetic_energy": "O 100%", "motion": "stretches Ta–O"}]}, "structure": {"cell": {"a": 6.681, "c": 6.031}, "sites": [["Rh", "4a", 0, 0, 0], ["Ta", "4a", 0, 0, 0.4871], ["O", "8b", 0, 0.1972, 0.7416], ["O", "8b", 0, 0.2016, 0.2599]], "relaxed_in": "r²SCAN", "starting_structure": "a calculated one from the Materials Project"}, "ground_state": {"method": "r²SCAN", "program": "dft", "energy_above_hull_meV_per_atom": 12, "magnetic_order": "none"}, "notes_on_the_results": {"notes": ["The second strongest line, at 557 cm⁻¹, is 91% as strong as the strongest, so a small error could make them change places.", "The Born charges, as means over directions and each element's atoms, are 1.97 for Rh, 7.43 for Ta and −2.35 for O. A line's dipole needn't follow from the mean Born charges, since their principal values run from 1.19 to 2.57 for Rh and from −4.42 to −0.82 for O.", "The remaining notes are on the crystal's structure and ground state.", "The crystal lies 12 meV per atom above another structure of this formula, one from our own calculations in space group P-42_1m."]}, "run_times": {"this_property": ["r²SCAN DFPT Γ-point phonons, permittivity and Born charges with their ground state (12 atoms, 192 k-points, further k-points of its own for the field's response): 4.0 min on 4 vCPUs (Intel Xeon Platinum 8175M)."]}}